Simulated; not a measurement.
{"formula": "Ag2O3", "space_group": "Fdd2", "property": "core-level shift in X-ray photoemission", "of": {"line": "O 1s", "reference": "IrO₂, in space group 136"}, "method": {"name": "r²SCAN without spin–orbit coupling, with a core electron taken out of one atom in a supercell of 50 atoms, and the valence electrons relaxed (ΔSCF). Our own script subtracts the reference crystal's result", "program": "VASP 6.6.1, with our DFT code and pydefect 0.10.1 for a charged supercell's images", "known_error": "In our tests on 16 lines of oxides with a gap, 11 shifts were 0.4 to 1.5 eV above the measured ones, by 1.1 on average, and the others, which were Ti's and those of the narrow-gap Bi₂O₂Se, were up to 0.8 below them."}, "notes": ["The hole leaves the supercell charged. The screening part includes a correction of +0.21 eV for its periodic images, with the electrons' permittivity of 8.4 to 13.5 that our DFT code gives in r²SCAN.", "Counted from the valence band's top, as the known error's measurements of such crystals are too, a shift tells as much of that top as of the atom's charge. Counted from the Fermi level, as most spectra are, the line would lie higher by up to that top's real distance from the conduction band. The top is r²SCAN's, whose error differs between kinds of state, so a small shift between two crystals with unlike tops may be the functional's.", "The sites of O are numbered as the structure lists them, and a value without a site is the mean over its atoms.", "A positive shift is a higher binding energy than the reference's. The initial-state part is from the level's depth in the ground state, and the screening part is positive where the hole is screened less well than in the reference. Satellites, vibrations and surfaces are left out.", "The level's depth is from the crystal's own cell, and the screening part from two runs of the supercell with the same settings, with the hole and without. There the hole's atom is a species of its own, and the others may have softer PAW files.", "The reference was calculated at its measured structure.", "The remaining notes are on the crystal's structure and ground state.", "In our tests on oxides and fluorides of Cu or Ag that is beyond divalent, the gap in r²SCAN was typically 45 to 65% narrower than HSE06's, which may itself be too wide."], "structure": {"cell": {"a": 10.495, "b": 12.902, "c": 3.695}, "sites": [["Ag", "16b", 0.1175, 0.2035, 0], ["O", "8a", 0, 0, 0.0864], ["O", "16b", 0.0173, 0.3323, 0.1199]], "relaxed_in": "r²SCAN", "starting_structure": "a measured one from the Crystallography Open Database"}, "values": {"binding_energy_from_the_valence_band_top_eV": 527.94, "binding_energy_shift_eV": -2.06, "initial_state_part_eV": -1.89, "screening_part_eV": -0.16, "binding_energy_from_the_valence_band_top_by_site_eV": {"O1": 527.62, "O2": 528.11}, "binding_energy_shift_by_site_eV": {"O1": -2.38, "O2": -1.89}, "initial_state_part_by_site_eV": {"O1": -2.19, "O2": -1.74}, "screening_part_by_site_eV": {"O1": -0.19, "O2": -0.15}, "counted_from": "the valence band's top", "reference_counted_from": "the Fermi level"}, "ground_state": {"method": "r²SCAN", "program": "our DFT code", "energy_above_hull_meV_per_atom": 86, "magnetic_order": "none"}, "run_times": {"this_property": ["Our DFT code, r²SCAN DFPT permittivity and Born charges with their ground state (10 atoms, 375 k-points, 375-point k-mesh for the density and further k-points of its own for the field's response): 19 s on 16 vCPUs (AMD EPYC).", "pydefect, image-charge correction: 2 s on 4 vCPUs (AMD EPYC).", "Its runs, timed or not, include those on its reference."]}}